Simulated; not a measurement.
{"formula": "La4NiAl3O12", "space_group": "I4/mmm", "property": "altermagnetism and spin splitting", "method": {"name": "r²SCAN+U (U = 2.4 eV on Ni)", "program": "dft", "known_error": "Its classing of a given order agreed with a second analysis for all 137 antiferromagnets in our tests, so it is as sure as the calculated order and structure."}, "notes": ["These values belong to the calculated collinear order, which may well not be the real one, and another order would have others.", "In the calculated order, spins are opposed in all of the Ni–Ni pairs at 6.58 Å and in none at 7.52 Å. The real crystal's pattern can be another.", "The remaining notes are on the crystal's structure and ground state.", "In our tests on oxides, the gap in r²SCAN with a U missed measured ones by 0.5 eV on average, and was about as often too wide as too narrow.", "r²SCAN+U can choose the wrong magnetic order, or give one to a crystal that really has none.", "With a U, an order of the d orbitals can distort a crystal far more than it really does."], "caution": "The crystal's structure or ground state is in some doubt; see the notes after the results.", "values": {"is_altermagnet": false, "largest_spin_moment_within_a_sphere_μB": 0.95}, "structure": {"cell": {"a": 7.637, "c": 7.517}, "sites": [["La", "8f", 0.25, 0.25, 0.25], ["Ni", "2a", 0, 0, 0], ["Al", "2b", 0, 0, 0.5], ["Al", "4c", 0, 0.5, 0], ["O", "4d", 0, 0.5, 0.25], ["O", "4e", 0, 0, 0.2464], ["O", "8i", 0.2571, 0, 0], ["O", "8j", 0.253, 0.5, 0]], "relaxed_in": "r²SCAN+U (U = 2.4 eV on Ni)", "starting_structure": "a calculated one from the Alexandria database"}, "ground_state": {"method": "r²SCAN+U", "program": "dft", "energy_above_hull_meV_per_atom": 34, "magnetic_order": "antiferromagnetic", "kind_of_order_is_decided_in_this_method": false}, "notes_on_the_results": {"notes": ["It isn't an altermagnet, since a translation takes one spin's atoms to the other's, which makes the two spins' bands the same at every k-point. None of the orders that were searched is one.", "The remaining notes are on the crystal's structure and ground state.", "The crystal's relaxation began in space group Im-3m with 20 atoms in the primitive cell, and didn't keep that symmetry.", "The magnetic order is undecided, since the lowest states are too close to rank with confidence."]}}